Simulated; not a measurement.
{"formula": "GdNiB5O10", "space_group": "P2_1/c", "property": "magnetic ground state among collinear orders", "method": {"name": "r²SCAN+U (U = 2.4 eV on Ni)", "program": "dft", "known_error": "On oxides and halides with a U in our tests, it told rightly whether a magnet has a net moment or is an antiferromagnet in 158 of 184, missed measured ordered moments by 0.3 μB on average, and gave an order to 10 of 11 that really have none. Its competing phases and elements may have used any of our builds. Put on one zero, their energies agreed within 0.13 meV per atom in nine of ten, but about one magnetic run in fifty ended in another state."}, "notes": ["The moments are spins alone, and a site's is that within a sphere whose radius is about 0.4 of its atom's shortest bond.", "A label such as O9 counts that element's sites, in the structure's order.", "In our tests on oxides, the gap in r²SCAN with a U missed measured ones by 0.5 eV on average, and was about as often too wide as too narrow."], "caution": "Some of these results are doubtful; see the notes after them.", "structure": {"cell": {"a": 8.533, "b": 7.564, "c": 12.307, "beta": 129.98}, "sites": [["Gd", "4e", 0.0556, 0.1794, 0.2375], ["Ni", "4e", 0.4712, 0.5897, 0.8713], ["B", "4e", 0.0866, 0.6759, 0.6048], ["B", "4e", 0.1556, 0.6017, 0.994], ["B", "4e", 0.2794, 0.0337, 0.0567], ["B", "4e", 0.3413, 0.575, 0.255], ["B", "4e", 0.4767, 0.1881, 0.9107], ["O", "4e", 0.0272, 0.7284, 0.9813], ["O", "4e", 0.0958, 0.1082, 0.9205], ["O", "4e", 0.1187, 0.5562, 0.8743], ["O", "4e", 0.1913, 0.7044, 0.2273], ["O", "4e", 0.2344, 0.5288, 0.6496], ["O", "4e", 0.3143, 0.0925, 0.8], ["O", "4e", 0.3134, 0.5346, 0.1242], ["O", "4e", 0.3299, 0.6236, 0.51], ["O", "4e", 0.4217, 0.1509, 0.4292], ["O", "4e", 0.4558, 0.1518, 0.1385]], "relaxed_in": "r²SCAN+U (U = 2.4 eV on Ni)", "starting_structure": "a measured one from the Crystallography Open Database"}, "values": {"magnetic_order": "ferrimagnetic", "kind_of_order_is_decided_in_this_method": false, "net_moment_μB_per_formula_unit": 5.0, "magnetisation_T": 0.38, "site_moments_μB": {"Gd": 6.86, "Ni": -1.72, "O9": -0.05}, "list_of_orders": [{"order": "spins opposed in none of the Ni–Ni pairs at 3.18 Å, all at 5.03 Å, none at 7.01 Å, none of the Gd–Gd pairs at 3.96 Å and all of the Gd–Ni pairs at 3.45 Å", "energy_meV_per_magnetic_atom": -0.7}, {"order": "the ground state's order (spins opposed in none of the Ni–Ni pairs at 3.18 Å, none at 5.03 Å, none at 7.01 Å, none of the Gd–Gd pairs at 3.96 Å and all of the Gd–Ni pairs at 3.45 Å)", "energy_meV_per_magnetic_atom": -0.6}, {"order": "spins opposed in none of the Ni–Ni pairs at 3.18 Å, all at 5.03 Å, all at 7.01 Å, all of the Gd–Gd pairs at 3.96 Å and all of the Gd–Ni pairs at 3.45 Å", "energy_meV_per_magnetic_atom": -0.6}, {"order": "spins opposed in all of the Ni–Ni pairs at 3.18 Å, all at 5.03 Å, none at 7.01 Å, all of the Gd–Gd pairs at 3.96 Å and none of the Gd–Ni pairs at 3.45 Å", "energy_meV_per_magnetic_atom": -0.4}, {"order": "parallel spins", "energy_meV_per_magnetic_atom": 0}]}, "ground_state": {"method": "r²SCAN+U", "program": "dft", "energy_above_hull_meV_per_atom": 0}, "notes_on_the_results": {"notes": ["By their coarse meshes of k-points, the list's energies can be several meV off.", "The lowest orders that were compared lie within 1 meV per magnetic atom of each other, so in this method the crystal would order only below about 10 K, if at all, unless other pairs of spins couple more strongly.", "The magnetic order is undecided, since the lowest states are too close to rank with confidence. One of them has opposed spins and no net moment, and the values are for another. Spins are parallel out to 3.18 Å, and opposed in all of the Gd–Ni pairs at 3.45 Å and in all at 3.87 Å.", "This is the lowest state found from 52 collinear starts. The list's distances and energies, per Gd or Ni atom, are from rougher runs with fewer k-points, on the structure relaxed from parallel spins. With the full k-points, and relaxed only where that promised a gain, this state lies 0.6 meV per Gd or Ni atom below parallel spins. Relaxing this order promised next to no gain, so its structure is the one to which the parallel start relaxed. In the rougher runs, an opposed order at −0.4 meV per Gd or Ni atom has a gap in r²SCAN+U that is 0.14 eV wider than parallel spins'. The list leaves out further states, from −0.6 up."]}}